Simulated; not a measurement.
{"formula": "CaEuPb2", "space_group": "P4/mmm", "property": "relaxed structure and formation energy", "method": {"name": "r²SCAN", "program": "our DFT code", "known_error": "On alloys and other crystals with few anions or none in our tests, it missed measured formation enthalpies by 0.05 eV per atom and volumes by 1.5% on average. Its competing phases and elements may have used any of our builds. Put on one zero, their energies agreed within 0.13 meV per atom in nine of ten, but about one magnetic run in fifty ended in another state."}, "notes": ["A learned potential took the relaxation's first steps, and DFT finished it. No distortion of lower symmetry was looked for, except any that an order of spins or orbitals brings, so the crystal may be unstable against one.", "The values with spin–orbit coupling rest on a further run, with no atom moved and the spins started along c. All the others leave it out. In our tests on six compounds, our DFT code and VASP differed by 0.01 eV per atom on average in the coupling's effect on the formation energy.", "The hull is built from a list of measured and predicted phases of these elements, in the same method. Most of those were relaxed by a learned potential and then loosely by DFT, which in a few left the potential's cell as it was.", "Without spin–orbit coupling, which lowers free atoms of Tl, Pb, Bi and Po, the cohesive energy is too high.", "The states at the Fermi level are averaged over about 0.1 eV.", "Our list of phases has no other structure of this formula, so none was compared.", "r²SCAN puts Eu's filled 4f levels too high, which narrows the gap of a compound of divalent Eu or closes it, and its volume can be 5% too small.", "r²SCAN can choose the wrong magnetic order in a metal."], "values": {"formation_energy_eV_per_atom": -0.68, "energy_above_hull_meV_per_atom": 2, "cohesive_energy_eV_per_atom": 3.16, "band_gap_eV": 0.0, "states_at_fermi_level_per_eV_per_atom": 0.41, "unenhanced_sommerfeld_coefficient_mJ_per_K2_per_mol_of_atoms": 0.96, "density_g_per_cm3": 8.29, "volume_Å3_per_atom": 30.37, "magnetic_order": "antiferromagnetic", "kind_of_order_is_decided_in_this_method": true, "net_moment_μB_per_formula_unit": 0.0, "formation_energy_with_spin_orbit_eV_per_atom": -0.71, "band_gap_with_spin_orbit_eV": 0.0, "states_at_fermi_level_with_spin_orbit_per_eV_per_atom": 0.42, "dimensions_of_bonding": 3, "is_polar": false, "nearest_neighbours_Å": {"Ca–Pb": 3.45, "Eu–Pb": 3.45}, "neighbours": {"Ca": "8 Pb at 3.45 Å and 4 Eu at 3.63 Å", "Eu": "8 Pb at 3.45 Å and 4 Ca at 3.63 Å", "Pb": "4 Ca at 3.45 Å, 4 Eu at 3.45 Å and 4 Pb at 3.63 Å [cuboctahedron]"}, "lowest_mixture_of_other_formulas": [{"formula": "EuPb", "space_group": "Cmcm", "share_of_atoms": 0.5, "formation_energy_eV_per_atom": -0.705, "structure_is_by_analogy": true}, {"formula": "CaPb", "space_group": "Cmcm", "share_of_atoms": 0.5, "formation_energy_eV_per_atom": -0.658, "structure_is_by_analogy": true}], "energy_above_that_mixture_meV_per_atom": 2}, "structure": {"cell": {"a": 5.128, "c": 4.619}, "sites": [["Ca", "1a", 0, 0, 0], ["Eu", "1c", 0.5, 0.5, 0], ["Pb", "2e", 0, 0.5, 0.5]], "relaxed_in": "r²SCAN", "before_relaxation": {"source": "a calculated one from the Alexandria database", "space_group": "P4/mmm", "cell": {"a": 5.12, "c": 4.691}, "sites": [["Ca", "1a", 0, 0, 0], ["Eu", "1c", 0.5, 0.5, 0], ["Pb", "2e", 0, 0.5, 0.5]]}}, "notes_on_the_results": {"notes": ["The formation energy is relative to fcc Ca, distorted bcc Eu (antiferromagnetic in r²SCAN) and fcc Pb.", "The relaxed crystal is itself among the listed phases, one from Alexandria."]}, "run_times": {"relaxation_and_ground_state": ["The learned potential PET-OMat, first guess at the structure, which DFT may not use (4 atoms): 9 s on 4 vCPUs (Intel Xeon).", "Our DFT code, r²SCAN single point, 9 runs (spin-polarised): from 14 s (4 atoms, 5×5×5 k-mesh) to 32 s (8 atoms, 384 k-points) on 4 vCPUs (Intel Xeon), summing to 2.9 min.", "Our DFT code, r²SCAN relaxation (4 atoms, 300 k-points, spin-polarised, 5 steps): 26 s on 4 vCPUs (Intel Xeon).", "Our DFT code, r²SCAN relaxation, 2 runs (spin-polarised): 10 s (4 atoms, 1,620 k-points, 5 steps) and 15 s (8 atoms, 384 k-points, 4 steps) on 16 vCPUs.", "Our DFT code, r²SCAN single point with band energies (8 atoms, 384 k-points, bands at 108 k-points, spin-polarised): 28 s on 16 vCPUs (Intel Xeon).", "Our DFT code, r²SCAN single point with density of states (8 atoms, 72 k-points, 576-point k-mesh for the density of states, spin-polarised): 17 s on 16 vCPUs (Intel Xeon).", "Our DFT code, r²SCAN+SOC single point with density of states (8 atoms, 72 k-points, 576-point k-mesh for the density of states): 46 s on 16 vCPUs (Intel Xeon).", "Together these used 45 vCPU-minutes."]}}